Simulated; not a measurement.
{"film": "amorphous In–Ga–Zn oxide (In:Ga:Zn = 1:3:2)", "defect": "two H in an oxygen vacancy", "method": "Plane-wave PAW DFT in VASP 6.6.1, with the potentials In_d, Ga_d_GW, Zn, O and H, at 450 eV, in a periodic amorphous cell of about 72 metal atoms, made self-consistent at the one k-point (¼, ¼, ¼). Each run begins with a rough one in PBEsol, which in a charged cell gives a BRMIX warning, as it starts from neutral atoms. Every run is a single point at a structure that r²SCAN relaxed in our DFT code, in a cell that a learned potential had quenched. A defect's structure is a minimum from a search about one site. It needn't be the lowest there, nor its charge the stable one. The cell has one defect for about 100 O, and a uniform background cancels any charge. Its O are matched to the perfect film's by the least movement, which also names any vacant site, and a distance from the defect is from the nearest of that site and its H. r²SCAN and LAK are meta-GGAs, and HSE06 is a screened hybrid. A quadrupole coupling, as NMR sees it, is C_Q = eQV_zz/h, where V_zz is the largest principal value in size of the electric field gradient at the nucleus, with the atoms at rest and no spin. η is that tensor's asymmetry, from 0 to 1, and near 1 the sign of C_Q means little. Q is 2.85783 for ²H, −25.58 for ¹⁷O, 772 for ¹¹⁵In, 107 for ⁷¹Ga and 122 for ⁶⁷Zn, in mb (Pyykkö, Mol. Phys. 116, 1328, 2018), the last good to 8%. The cores are frozen, so their polarisation is left out. The atoms described are any H, any hydroxyl's O, the nearest metal to any H on metal and, where electrons are trapped, the nearby metal or pair of metals whose spheres gain most s electrons in r²SCAN. Beside an H, those must also match the metals that hold the electrons in our DFT code. If that leaves no O or no metal, the most changed one is added, which is that within 4 Å whose 1s level the defect moves most, up or down. In, Ga and Zn count as bonded to O within 2.65, 2.35 and 2.5 Å, and to H within 2.45, 2.2 and 2.25, and H to O within 1.3.", "film's_making": "The film is modelled by 8 cubic, periodic and stoichiometric cells of 168 atoms, with no surface and no hydrogen of their own. A learned potential cooled each from a melt, at 10 K/ps from 1,900 to 700 K, at no pressure. r²SCAN relaxed the cells to zero pressure, though a cube keeps a shear stress of about 1 GPa, and aged them: it put a vacancy (neutral, and +2) or a proton at each O, or a hydride beside each metal atom, relaxed, undid that and relaxed again, and kept any form that was over 0.04 eV lower with no O–O or metal–metal bond. A wider search can still find lower ones. A sputtered or ALD film isn't made so, and its structure may differ.", "known_errors": "Against PySCF's r²SCAN with all electrons in 11 small molecules, the gradients at In, Ga and Zn were on average 10 to 12% too small with the usual potentials, and 2 to 4% with semicore ones, which free the next s and p shells. With either they were about 4% too small at O, and 3% too large at H. In four cells of amorphous InGaZnO₄, semicore potentials raised In's by 10%, Ga's by 9% and Zn's by 4%. No value here is corrected for that. In five defects' cells with the usual potentials, a cutoff of 600 eV or four k-points moved an element's in r²SCAN by under 1% on average. No larger cell was tried, and no second code has repeated a film.", "lab_check": "Against seven measured couplings of Zn, Ga and O in crystalline oxides and hydroxides, r²SCAN's median miss was 20%, which misses our bar of 15%, LAK's 20% and HSE06's 18%. r²SCAN's were 20 to 26% too small at three Ga, 43% at the one Zn, and up to 17% too large at three O. With semicore potentials, which we tried afterwards, its median miss was 18%. We found none at In or H, or in a film.", "series": "Quadrupole couplings: pairs of H in oxygen vacancies in amorphous In–Ga–Zn oxide (In:Ga:Zn = 1:3:2)", "cell": {"name": "cell 2, site 85", "atoms_with_no_defect": "In12 Ga36 Zn24 O96", "side_Å": 12.81, "film's_density_g/cm³": 5.48}, "charge": "0", "hydrogen_is": "two H on metals", "metals_about_the_vacant_site_in_the_perfect_film": "GaZn3", "atoms_within_4_Å_of_the_defect_or_described_below,_by_their_numbers_in_this_cell,_xyz_in_Å": "the vacant site: 0.34 0.20 0.54; H 167: 0.00 0.00 0.00; H 168: 0.28 1.08 1.96; Zn 69: 1.75 0.55 1.90; Ga 14: -0.36 1.40 -0.68; Ga 15: -0.96 2.38 2.25; Zn 58: 1.67 -0.51 -1.05; Zn 60: -1.23 -1.00 1.39; O 165: 0.60 3.37 2.53; O 122: 0.62 -1.29 2.60; O 86: 0.00 -1.30 -2.12; O 130: 1.22 1.50 -1.70; O 121: -2.23 0.59 1.17; O 118: -0.64 2.89 0.35; O 101: -1.56 1.50 3.78; O 78: 2.96 0.47 0.28; O 139: -0.55 -2.61 0.51; O 115: -2.06 1.11 -1.53; O 142: 2.30 -2.02 0.19; Ga 44: 1.09 -2.62 1.42; Zn 70: -1.93 -0.86 -2.23; O 109: 3.15 0.18 3.11; Ga 29: 0.85 4.09 0.66; Ga 37: -0.26 -3.24 -1.25; Ga 32: -0.38 -1.60 4.11; O 98: 2.55 3.33 0.47; O 162: -2.05 -1.22 3.31; O 138: -3.33 -1.17 -0.75; Ga 26: 1.56 3.74 4.05; O 102: -2.53 3.46 2.14; Ga 23: -3.64 0.62 -0.18; In 10: 3.34 2.00 -1.08; In 2: -3.47 0.76 2.89", "nuclei": [{"nucleus": "²H of atom 167", "is": "an H on metal", "neighbours_(and_how_many_O_each_metal_has)": "Ga at 1.60 Å (3 O), Zn at 2.04 Å (5 O), Zn at 2.11 Å (4 O); nearest O at 2.48 and 2.58 Å; H at 2.25 Å", "C_Q_MHz": {"r²SCAN": 0.061, "LAK": 0.064, "HSE06": 0.062}, "η": {"r²SCAN": 0.46, "LAK": 0.45, "HSE06": 0.48}}, {"nucleus": "²H of atom 168", "is": "an H on metal", "neighbours_(and_how_many_O_each_metal_has)": "Zn at 1.57 Å (3 O), Ga at 1.82 Å (4 O); nearest O at 2.39 and 2.48 Å; H at 2.25 Å", "C_Q_MHz": {"r²SCAN": 0.092, "LAK": 0.095, "HSE06": 0.095}, "η": {"r²SCAN": 0.11, "LAK": 0.11, "HSE06": 0.1}}, {"nucleus": "¹⁷O of atom 78", "is": "the most changed O within 4 Å", "neighbours_(and_how_many_O_each_metal_has)": "Zn at 1.95 Å (4 O), Zn at 2.02 Å (3 O), In at 2.08 Å (6 O), Zn at 2.09 Å (5 O)", "from_the_defect_Å": 2.64, "in_the_perfect_film": "Zn at 1.94 Å (4 O), In at 2.05 Å (6 O), Zn at 2.07 Å (6 O), Zn at 2.14 Å (5 O)", "moved_from_there_Å": 0.2, "in_the_perfect_film_in_r²SCAN": {"C_Q_MHz": -2.63, "η": 0.58}, "C_Q_MHz": {"r²SCAN": 2.69, "LAK": 2.56, "HSE06": 2.78}, "η": {"r²SCAN": 0.7, "LAK": 0.7, "HSE06": 0.74}}, {"nucleus": "⁷¹Ga of atom 14", "is": "the nearest metal to an H on metal", "neighbours": "O at 1.83, 1.89 and 1.92 Å; H at 1.60 Å; nearest metal Zn at 2.81 Å", "from_the_defect_Å": 1.6, "in_the_perfect_film": "O at 1.82, 1.88, 1.89 and 1.92 Å; nearest metal Zn at 2.87 Å", "moved_from_there_Å": 0.19, "in_the_perfect_film_in_r²SCAN": {"C_Q_MHz": -10.5, "η": 0.62}, "C_Q_MHz": {"r²SCAN": -17.8, "LAK": -17.9, "HSE06": -18.1}, "η": {"r²SCAN": 0.6, "LAK": 0.59, "HSE06": 0.61}}, {"nucleus": "⁶⁷Zn of atom 69", "is": "the nearest metal to an H on metal", "neighbours": "O at 1.88, 2.02 and 2.27 Å; H at 1.57 Å; nearest metal Zn at 3.11 Å", "from_the_defect_Å": 1.57, "in_the_perfect_film": "O at 1.94, 1.95, 1.99, 2.14 and 2.41 Å; nearest metal Zn at 2.91 Å", "moved_from_there_Å": 0.1, "in_the_perfect_film_in_r²SCAN": {"C_Q_MHz": 26.6, "η": 0.44}, "C_Q_MHz": {"r²SCAN": 38.1, "LAK": 38.8, "HSE06": 38.9}, "η": {"r²SCAN": 0.9, "LAK": 0.88, "HSE06": 0.92}}], "other_atoms_within_4_Å": {"columns": "the atom (and its neighbours), its distance from the defect in Å, C_Q in MHz in the perfect film in r²SCAN, the same here in r²SCAN, LAK and HSE06, and η here in r²SCAN", "rows": ["Ga 15 (4 O and 1 H, was 5 O) 1.82 26.8 20.4 20.5 21.0 0.56", "Zn 58 (5 O and 1 H, was 6 O) 2.04 11.1 11.8 11.9 11.8 0.44", "Zn 60 (4 O and 1 H, was 5 O) 2.11 -26.2 -32.9 -33.4 -34.3 0.78", "O 165 (Ga3, was Ga2Zn) 2.39 5.03 5.68 5.41 5.81 0.57", "O 122 (Ga2Zn2) 2.48 -3.92 -3.73 -3.55 -3.88 0.56", "O 86 (Ga2Zn2) 2.48 2.95 2.84 2.75 -2.88 0.97", "O 130 (InGaZn2) 2.58 -3.72 3.26 -3.13 3.38 0.97", "O 121 (InGaZn) 2.58 2.80 -1.48 -1.42 -1.46 0.60", "O 118 (Ga3Zn, was Ga3) 2.60 4.52 2.80 -2.69 2.93 0.99", "O 101 (InGa2) 2.62 4.93 -4.77 -4.51 -4.92 0.91", "O 139 (Ga2Zn) 2.71 4.52 4.66 4.42 4.81 0.34", "O 115 (Ga3Zn) 2.79 -2.97 -2.21 -2.13 -2.28 0.72", "O 142 (InGaZn2) 2.98 -3.15 -2.79 -2.62 -2.96 0.19", "Ga 44 (4 O) 3.05 12.4 16.2 16.2 16.7 0.51", "Zn 70 (5 O, was 4 O) 3.07 -20.3 -17.9 -18.3 -18.5 0.39", "O 109 (GaZn2) 3.22 -4.23 4.69 4.41 4.86 0.76", "Ga 29 (5 O, was 4 O) 3.33 -6.7 5.9 5.9 6.0 0.70", "Ga 37 (5 O) 3.48 17.6 -20.3 -20.6 -21.2 0.72", "Ga 32 (4 O) 3.50 -13.3 -14.0 -14.0 -14.7 0.73", "O 98 (InGa2) 3.53 5.52 5.48 5.09 5.71 0.31", "O 162 (InGa2Zn) 3.54 4.12 4.28 4.01 4.44 0.42", "O 138 (InGaZn2) 3.61 -1.38 -1.85 -1.71 -1.93 0.39", "Ga 26 (4 O) 3.63 19.0 -18.8 -18.8 -19.6 0.86", "O 102 (Ga2Zn) 3.69 5.03 4.71 4.34 4.88 0.73", "Ga 23 (5 O) 3.70 38.8 30.9 31.1 32.1 0.15", "In 10 (6 O) 3.85 -300 -284 -283 -298 0.92", "In 2 (6 O) 3.87 -238 178 177 187 0.93"]}, "run_times": ["r²SCAN ground state, with core levels and field gradients, in VASP, 2 runs (168 to 169 atoms): 557 to 660 s each on 16 vCPUs (AMD EPYC, Intel Xeon).", "LAK ground state, with core levels and field gradients, in VASP (169 atoms): 856 s on 16 vCPUs (AMD EPYC).", "HSE06 ground state, with core levels and field gradients, in VASP (169 atoms): 2,478 s on 16 vCPUs (AMD EPYC)."]}